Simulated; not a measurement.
{"formula": "GdIr2B2", "space_group": "Fddd", "property": "Mössbauer parameters", "of": {"nucleus": "193Ir"}, "method": {"name": "r²SCAN", "program": "dft", "known_error": "These runs use the DFT code's usual PAW data, as the ground state did."}, "notes": ["The hyperfine field rests on the calculated magnetic order, leaves out its orbital and dipolar parts, which can be as large, and isn't given as a value. It has hardly been tested at this nucleus, and may be several times off.", "Spin–orbit coupling is left out, which can move the gradients at and beside Gd and Ir. In our tests it moved some heavy elements' by next to nothing, and Bi's in Bi₂Se₃ by over half.", "The gradients are those of the magnetic state, whose order, uneven filling of the orbitals or slight distortion can give a site a gradient or an asymmetry that the structure's symmetry forbids.", "The remaining notes are on the crystal's structure and ground state.", "r²SCAN can choose the wrong magnetic order in a metal."], "structure": {"origin_choice": 2, "cell": {"a": 5.892, "b": 9.313, "c": 10.707}, "sites": [["Gd", "8a", 0.125, 0.125, 0.125], ["Ir", "16g", 0.125, 0.125, 0.4964], ["B", "16f", 0.125, 0.4449, 0.125]], "relaxed_in": "r²SCAN", "starting_structure": "a measured one from the Crystallography Open Database"}, "values": {"sites": {"Ir": {"isomer_shift_mm_per_s": 1.02, "quadrupole_splitting_mm_per_s": 3.63, "Vzz_1e21_V_per_m2": 23.4, "asymmetry": 0.15, "Vzz_axis": "at 66° to its shortest bond (to B)", "contact_hyperfine_field_T": null}}}, "ground_state": {"method": "r²SCAN", "program": "dft", "energy_above_hull_meV_per_atom": 0, "magnetic_order": "ferromagnetic"}, "notes_on_the_results": {"notes": ["The parameters are for atoms at rest. Velocities are for the γ ray of 73 keV. The splitting has the sign of eQVzz, for the ground level's tabulated quadrupole moment Q of +751 mb (Stone, IAEA, INDC(NDS)-0833, 2021).", "At Ir the calculation gives a contact hyperfine field of −14.0 T, counted as positive along the crystal's net spin moment.", "By Löwdin's projections in the DFT code, Ir's d orbitals hold 7.84 electrons, and dxy + dx²−y² − (dxz + dyz)/2 − dz² is −0.29, with z along the axis of Vzz. These counts move charge from anions to cations, so they compare only between sites with like neighbours, and to about 0.03 electron. A positive imbalance makes Vzz more positive, but uneven p orbitals, which aren't counted, often outweigh it.", "The isomer shift is against Ir metal, from the density at the nucleus by a straight line that is fitted to the measured shifts of 7 sites. So few sites make the known error itself unsure, and five of them are complex ions, which we calculated in salts of our own choice."]}, "run_times": {"this_property": ["r²SCAN single point with electric field gradients (10 atoms, 2,880 k-points, spin-polarised): 73 s on 16 vCPUs (Intel Xeon).", "r²SCAN single point with electric field gradients on a coarser k-mesh as a check (10 atoms, 1,372 k-points, spin-polarised): 36 s on 16 vCPUs (Intel Xeon).", "r²SCAN single point (10 atoms, 672 k-points, spin-polarised): 64 s on 16 vCPUs (AMD EPYC).", "Together these used 46 vCPU-minutes."]}}